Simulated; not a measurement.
{"formula": "YNiPuO6", "space_group": "P-31c", "property": "relaxed structure and formation energy", "method": {"name": "r²SCAN+U (U = 2.4 eV on Ni)", "program": "dft", "known_error": "On oxides and halides with a U in our tests, it missed measured formation enthalpies by 0.03 eV per atom and volumes by 1% on average."}, "notes": ["A learned potential took the relaxation's first steps, and DFT finished it. No distortion of lower symmetry was looked for, except any that an order of spins or orbitals brings, so the crystal may be unstable against one.", "The values with spin–orbit coupling rest on a further run, with no atom moved and the spins started along c. All the others leave it out. With Pa to Cm we haven't tested the coupling's effect on the formation energy against measurement, and it can differ much between functionals and between programs.", "The hull is built from a list of measured and predicted phases of these elements, in the same method. Most of those were relaxed by a learned potential and then loosely by DFT, which in a few left the potential's cell as it was.", "The energies of the metals with a U, and of O₂, F₂ and Cl₂, each have a shift that is fitted to measured formation enthalpies.", "The density takes Pu's mass number as 244.", "Our list of phases has no other structure of this formula, so none was compared.", "A partly filled 5f shell has several states in r²SCAN, and a calculation can end in one that is up to 0.1 eV per atom above the lowest, with another gap and another ranking of the magnetic orders.", "The moments on plutonium are the spins alone, without the orbital moment, which opposes the spin and is usually as large or larger. The real moments on plutonium, and their order, may be quite different, or they may vanish.", "Plutonium has no stable isotope, so this crystal is radioactive.", "With spin–orbit coupling a gap in r²SCAN+U is usually too narrow, so it needn't be nearer the real one than the gap without.", "r²SCAN+U can choose the wrong magnetic order, or give one to a crystal that really has none."], "structure": {"cell": {"a": 5.216, "c": 9.933}, "sites": [["Y", "2b", 0, 0, 0], ["Ni", "2c", "1/3", "2/3", 0.25], ["Pu", "2d", "2/3", "1/3", 0.25], ["O", "12i", 0.0087, 0.3548, 0.6374]], "relaxed_in": "r²SCAN+U (U = 2.4 eV on Ni)", "before_relaxation": {"source": "a calculated one from the Alexandria database", "space_group": "P-31c", "cell": {"a": 5.276, "c": 9.99}, "sites": [["Y", "2b", 0, 0, 0], ["Ni", "2c", "1/3", "2/3", 0.25], ["Pu", "2d", "2/3", "1/3", 0.25], ["O", "12i", 0.0101, 0.3552, 0.6374]]}}, "values": {"formation_energy_eV_per_atom": -2.619, "energy_above_hull_meV_per_atom": 70, "band_gap_eV": 1.57, "gap_is_direct": false, "least_direct_gap_eV": 1.63, "density_g_per_cm3": 6.92, "volume_Å3_per_atom": 13.0, "magnetic_order": "antiferromagnetic", "kind_of_order_is_decided_in_this_method": true, "net_moment_μB_per_formula_unit": 0.0, "formation_energy_with_spin_orbit_eV_per_atom": -2.691, "band_gap_with_spin_orbit_eV": 1.19, "dimensions_of_bonding": 3, "is_polar": false, "nearest_neighbours_Å": {"Pu–O": 2.0, "Ni–O": 2.06, "Y–O": 2.28}, "neighbours": {"Y": "6 O at 2.28 Å [YO₆ octahedron]", "Ni": "6 O at 2.06 Å [NiO₆ octahedron, angles 83 to 93°]", "Pu": "6 O at 2.00 Å [PuO₆ octahedron, angles 86 to 92°]", "O": "1 Pu at 2.00 Å, 1 Ni at 2.06 Å and 1 Y at 2.28 Å"}, "shortest_distances_of_other_pairs_Å": {"Ni–Pu": 3.01, "Y–Ni": 3.9, "Y–Pu": 3.9}, "lowest_mixture_of_other_formulas": [{"formula": "YPuO4", "space_group": "R-3m", "share_of_atoms": 0.667, "formation_energy_eV_per_atom": -3.617, "structure_is_from": "OQMD"}, {"formula": "Ni7O8", "space_group": "Fm-3m", "share_of_atoms": 0.238, "formation_energy_eV_per_atom": -1.166, "structure_is_from": "our own calculations"}, {"formula": "O2", "share_of_atoms": 0.095}], "energy_above_that_mixture_meV_per_atom": 70}, "notes_on_the_results": {"notes": ["Through its 6 O, Y shares corners with 6 Ni and 6 Pu. Through its 6 O, Ni shares edges with 3 Pu, and corners with 6 Y. Through its 6 O, Pu shares edges with 3 Ni, and corners with 6 Y.", "The formation energy is relative to hcp Y (ferromagnetic in r²SCAN, unlike the real metal; the moments lower that metal by about 40 meV per Y atom), Ni's fitted energy, distorted δ-Pu (not its usual form, antiferromagnetic in r²SCAN, unlike the real metal) and O₂'s fitted energy.", "Occupations of the d shells' natural orbitals, out of 1 for each spin, with U = 2.4 eV on Ni: Ni, majority 0.99 × 5 and minority 0.99 × 2, 0.98, 0.16 × 2.", "The band gap is indirect, from M to Γ. The least direct gap lies at M. r²SCAN puts the filled 5f levels of plutonium too high and the empty ones too low, so the real gap may be much wider than r²SCAN's, as it was by 1.5 to 2 eV in our tests of three dioxides."]}, "run_times": {"relaxation_and_ground_state": ["The learned potential PET-OMat, first guess at the structure, which DFT may not use (18 atoms): 9 s on 4 vCPUs (Intel Xeon).", "r²SCAN+U single point, 10 runs: from 15 s (18 atoms, 32 k-points, light settings) to 55 s (36 atoms, 16 k-points, spin-polarised, light settings) on 4 vCPUs (Intel Xeon), summing to 6.1 min.", "r²SCAN+U single point, 23 runs (spin-polarised): from 15 s to 72 s (both of those: 36 atoms, 16 k-points, light settings) on 16 vCPUs (Intel Xeon), summing to 15 min.", "r²SCAN+U relaxation, 3 runs (18 atoms, spin-polarised): from 27 s to 2.0 min (both of those: 196 k-points, 4 steps) on 16 vCPUs, summing to 3.4 min.", "r²SCAN+U single point with band energies, 2 runs (18 atoms, 196 k-points, spin-polarised): 24 s (bands at 9 k-points) and 59 s (bands at 52 k-points) on 16 vCPUs.", "r²SCAN+U single point with band energies (18 atoms, 32 k-points, bands at 10 k-points, spin-polarised): 78 s on 4 vCPUs (Intel Xeon).", "r²SCAN+U+SOC single point with band energies, 2 runs (18 atoms, 32 k-points): 2.1 min (bands at 10 k-points) and 8.7 min (with a search for the band edges over many further k-points) on 16 vCPUs (Intel Xeon).", "Together these used 8.5 vCPU-hours."]}}